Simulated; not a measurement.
{"formula": "Cu2CdSiS4", "space_group": "Pmn2_1", "property": "effective masses", "method": {"name": "r²SCAN without spin–orbit coupling or phonons, as the bare bands' conductivity masses, averaged over each edge's carriers at 300 K", "program": "The DFT code and BoltzTraP2 26.3.1", "known_error": "In our tests against HSE06 with spin–orbit coupling, r²SCAN's mean masses were 8% off for the electrons of 12 semiconductors and 13% off for the holes of nine, which were mostly too light."}, "notes": ["A carrier's mass is the harmonic mean over directions.", "The distance to the next band is the least at one k-point, among the states within 0.1 eV of the edge.", "The remaining notes are on the crystal's structure and ground state.", "r²SCAN puts Cu's and Ag's filled d levels too high, so such a compound's gap is typically 0.6 to 1.1 eV too narrow, and can close."], "values": {"electron_mass_mₑ": 0.24, "electron_masses_by_direction_mₑ": {"along a": 0.21, "along c": 0.23, "along b": 0.31}, "electron_density_of_states_mass_mₑ": 0.24, "effective_density_of_conduction_states_at_300_K_per_cm3": 2.9e+18, "conduction_bottom_at": "Γ", "distance_to_the_next_conduction_band_eV": 0.63, "hole_mass_mₑ": 1.2, "hole_masses_by_direction_mₑ": {"along a": 0.59, "along c": 2.0, "along b": 2.7}, "hole_density_of_states_mass_mₑ": 1.4, "effective_density_of_valence_states_at_300_K_per_cm3": 4.1e+19, "valence_top_at": "Γ", "distance_to_the_next_valence_band_eV": 0.08}, "structure": {"cell": {"a": 7.61, "b": 6.439, "c": 6.241}, "sites": [["Cu", "4b", 0.2485, 0.1752, 0], ["Cd", "2a", 0, 0.3469, 0.4969], ["Si", "2a", 0, 0.6809, 0.9934], ["S", "2a", 0, 0.3589, 0.9041], ["S", "2a", 0, 0.7086, 0.3359], ["S", "4b", 0.2238, 0.8405, 0.8653]], "relaxed_in": "r²SCAN", "starting_structure": "a calculated one from the Materials Project"}, "ground_state": {"method": "r²SCAN", "program": "dft", "energy_above_hull_meV_per_atom": 0, "magnetic_order": "none"}, "run_times": {"this_property": ["r²SCAN single point with band energies, 6 runs (16 atoms, 36 k-points): from 17 s (bands at 45 k-points) to 95 s (bands at 320 k-points) on 16 vCPUs, summing to 5.3 min.", "BoltzTraP2, band interpolation and Boltzmann transport (16 atoms, 5 bands, 458 irreducible k-points): 12 s on 4 vCPUs (AMD EPYC).", "Together these used 86 vCPU-minutes."]}}